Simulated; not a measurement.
{"material": "amorphous SiO₂/largely crystalline HfO₂ with an oxide layer of 50% Ca and 50% Nb, at 3.6×10¹⁴ cations/cm²", "family": "thinner and thicker dipole layers between amorphous silica and largely crystalline hafnia", "design": {"dopant": "Ca", "codopant": "Nb", "share": 50, "cations": 4}, "added_cations_1e14_per_cm2": {"Ca": 1.81, "Nb": 1.81}, "method": "Learned potentials made this structure. NEP89 quenched the two films, and PET-MAD relaxed them, and then, with every mass set to 25 u, melted the middle of the stack at 5000 K, held it at 3200 K for 4.5 ps, cooled it to 1400 K in 9 ps and then to 100 K, and relaxed it. r²SCAN at 500 eV (PAW, Γ point, dipole correction) then relaxed it for up to 12 steps, towards 0.12 eV/Å. Atoms tagged 0 stayed where the potentials put them, and those tagged 2 moved as one body. The undoped stacks' and crystalline oxides' values were calculated beforehand in the DFT code, with the same PAW files. A threshold shift is the vacuum step of a blank, which is the same stack with a layer of HfO₂, less this stack's. The blank's layer has as many cations as this one. What HSE06 adds to the blank is taken from a blank with eight. No cell was tested for whether bonds still join the silica to the hafnia.", "check_against_measurements": "At this dose the method failed its check. With La, Al and Y, mean shifts from the blank were 0.165 V off, where predicting no shift gives 0.166, though the three came out in the measured order. From the stack with no layer, which wasn't the check's zero, they were 0.05 V off. The measured values were interpolated or scaled from other doses, and the other elements and quantities are unchecked at this one. No measured shift was compared for Ca. No measured shift was compared for Nb.", "limits": "There is no silicon channel, gate metal or fixed charge, and the layer was put at the interface by hand. The potentials have no explicit long-range electrostatics. PET-MAD's energies favour large dipoles more than r²SCAN's do, so it probably exaggerates differences between layers. The slab's free faces can set its gap. The melt's height is fixed by an assumed volume for each oxide, which the added thickness mostly repeats.", "note": "This is one small glass. Its step scatters from glass to glass by 0.6 to 1.2 V, depending on the layer, so only the mean of many is a prediction. A state's shares are as the DFT code divides it among the atoms, and another division would give other shares.", "zero_of_the_shifts": "The blank only adds HfO₂ to HfO₂, which should shift nothing, yet its vacuum step lies 0.21 ± 0.05 V from that of the stack with no layer, for an unknown cause. So the zero of these shifts is unsure by about that much, and those from the blank were mostly more negative than the measured ones.", "threshold_shift_of_all_cells_V": {"mean": -0.224, "standard_error": 0.067, "cells": 128, "mean_from_the_stack_with_no_layer": -0.011}, "r2SCAN": {"vacuum_step_hafnia_less_silica_eV": -1.719, "slab_gap_eV": 3.575, "highest_filled_state_shares": {"Si": 0.03, "O": 0.94, "Hf": 0.0, "Nb": 0.01, "Ca": 0.01}, "lowest_empty_state_shares": {"Si": 0.01, "O": 0.33, "Hf": 0.06, "Nb": 0.59, "Ca": 0.01}, "threshold_shift_V": 0.026, "largest_force_left_eV_per_angstrom": 0.083, "dopants": {"Ca": {"effective_coordination_number": 4.39, "oxygen_bond_angstrom": 2.359, "share_of_its_oxygens_on_Si": 0.44, "share_of_its_oxygens_on_Hf": 0.67}, "Nb": {"effective_coordination_number": 4.24, "oxygen_bond_angstrom": 1.883, "share_of_its_oxygens_on_Si": 0.38, "share_of_its_oxygens_on_Hf": 0.5}}, "Si_O_Si_bridges": 42, "oxygens_on_one_Si": 13, "O_O_bonds": 0}, "structure_from_the_learned_potentials": {"cell_angstrom": [10.5, 10.5, 28.0], "elements": "Si Si O O O Si O Si Si O O Si O O Si O O O O O O Si O O Si Si Si Si O O O Si O O O O Si O Si O O O O O Si O O O Si O O Si O Si O O Si O O O Si O Si O O O O O Si O Si O Hf O Hf O O O O O O O O O Hf Hf Hf Hf O O O O O O O Hf Hf Hf O O O O O Hf Hf O O O O Hf O Hf O O O Hf O Hf Hf O Hf O O Hf O O O O Hf Hf Hf O Hf O O O O O Hf O Hf O O O O O O Nb Nb Ca O Ca O O O", "tags": "11010011101110000100101101000010011000100000001101111100010111110011101111111111112121212122211211222122222122221212212212121221212111212111122211111111111", "positions_angstrom": [[9.104, 4.919, 14.474], [5.783, 7.56, 9.63], [6.332, 1.3, 5.276], [5.08, 5.001, 13.298], [5.314, 8.679, 8.484], [4.929, 1.329, 6.13], [3.121, 0.654, 12.358], [7.791, 4.169, 10.644], [0.518, 9.437, 11.887], [9.841, 3.925, 7.003], [6.885, 5.36, 11.336], [10.117, 3.43, 12.211], [9.315, 6.516, 14.524], [1.359, 10.039, 5.523], [8.41, 9.022, 7.47], [3.289, 8.158, 5.703], [5.456, 6.79, 6.499], [9.285, 4.39, 11.219], [3.045, 9.826, 7.716], [9.927, 9.384, 7.041], [4.472, 6.652, 10.102], [8.284, 3.799, 7.465], [2.763, 2.114, 10.108], [0.644, 0.028, 13.185], [10.483, 0.13, 6.168], [7.794, 1.549, 11.988], [7.74, 1.018, 6.05], [6.879, 6.454, 7.194], [4.402, 2.863, 6.21], [0.426, 1.409, 7.038], [1.096, 3.225, 11.634], [3.821, 6.833, 6.482], [3.861, 0.31, 5.44], [7.125, 1.052, 13.387], [10.289, 4.205, 13.607], [8.003, 7.577, 6.865], [0.567, 2.962, 7.429], [3.082, 6.84, 7.96], [1.706, 3.358, 10.146], [7.867, 2.301, 7.037], [8.279, 9.181, 9.062], [9.19, 0.723, 5.297], [6.716, 6.516, 8.813], [3.444, 5.372, 5.856], [4.472, 10.071, 8.489], [1.948, 3.514, 6.855], [7.109, 2.811, 11.243], [4.028, 10.386, 10.022], [2.856, 9.693, 6.085], [7.67, 4.623, 13.747], [9.324, 2.005, 12.312], [3.425, 5.766, 9.17], [6.68, 8.309, 10.807], [9.331, 3.804, 17.457], [8.104, 3.951, 9.057], [0.556, 2.949, 9.048], [3.469, 4.04, 6.805], [1.225, 8.134, 12.405], [7.447, 10.14, 6.832], [2.871, 4.204, 14.581], [6.568, 5.543, 12.957], [1.333, 10.289, 10.692], [4.003, 5.359, 14.486], [4.237, 7.912, 17.095], [3.98, 4.497, 8.31], [5.157, 0.792, 7.664], [2.279, 4.917, 10.001], [7.571, 0.308, 10.985], [2.759, 0.611, 10.77], [7.414, 4.981, 6.769], [8.032, 9.306, 10.634], [9.434, 9.112, 11.445], [7.715, 7.676, 15.271], [1.256, 5.333, 16.611], [7.509, 1.484, 18.582], [6.164, 9.128, 15.352], [9.157, 0.293, 18.391], [5.95, 2.794, 15.319], [6.765, 0.684, 16.747], [9.235, 8.982, 15.481], [4.74, 5.355, 15.963], [2.604, 5.349, 18.744], [2.386, 9.586, 22.715], [5.902, 7.914, 19.068], [2.384, 2.902, 21.19], [2.189, 3.623, 16.317], [5.883, 8.151, 21.195], [9.717, 9.12, 17.37], [4.134, 6.747, 20.709], [5.84, 2.768, 18.992], [9.385, 9.582, 22.72], [7.634, 9.269, 20.903], [2.383, 1.526, 22.662], [9.503, 7.758, 18.954], [1.01, 10.334, 17.622], [4.136, 0.236, 22.287], [2.503, 9.013, 17.144], [7.638, 6.683, 18.478], [2.384, 6.776, 22.665], [0.634, 9.269, 20.9], [0.637, 6.748, 20.708], [4.016, 3.07, 17.185], [0.634, 4.019, 20.897], [5.884, 2.903, 21.19], [7.635, 0.235, 22.288], [2.382, 4.334, 22.716], [7.632, 6.749, 20.709], [5.868, 5.408, 18.581], [4.133, 1.498, 20.706], [7.635, 5.486, 22.288], [0.637, 1.497, 20.704], [9.384, 2.902, 21.189], [7.755, 3.206, 17.408], [5.886, 4.33, 22.719], [5.914, 0.203, 18.995], [4.134, 5.486, 22.291], [7.636, 1.498, 20.705], [5.772, 9.339, 17.473], [0.635, 5.485, 22.287], [9.385, 6.773, 22.663], [0.458, 1.474, 18.634], [4.135, 4.02, 20.902], [2.417, 7.954, 18.993], [9.384, 8.152, 21.194], [0.296, 2.928, 17.234], [4.137, 9.272, 20.898], [9.384, 1.522, 22.658], [1.838, 1.828, 15.238], [2.385, 8.152, 21.192], [4.22, 1.573, 18.61], [0.635, 0.236, 22.286], [3.898, 10.488, 17.42], [4.165, 6.538, 18.638], [0.804, 7.817, 16.934], [5.884, 9.58, 22.724], [7.676, 8.459, 17.392], [9.385, 4.332, 22.717], [9.453, 5.243, 18.301], [5.86, 4.083, 16.994], [3.344, 6.797, 14.238], [0.854, 6.301, 18.349], [5.885, 1.52, 22.657], [7.635, 4.02, 20.9], [5.882, 6.771, 22.665], [6.636, 7.073, 13.558], [9.332, 2.73, 19.105], [2.328, 2.216, 19.027], [2.239, 0.475, 14.097], [6.073, 1.033, 14.956], [1.068, 7.22, 14.418], [4.374, 0.497, 14.523], [4.627, 8.502, 13.824], [2.379, 9.34, 15.092], [7.324, 6.116, 16.555], [9.251, 4.24, 15.885]]}, "structure_after_r2SCAN": {"cell_angstrom": [10.5, 10.5, 28.0], "elements": "Si Si O O O Si O Si Si O O Si O O Si O O O O O O Si O O Si Si Si Si O O O Si O O O O Si O Si O O O O O Si O O O Si O O Si O Si O O Si O O O Si O Si O O O O O Si O Si O Hf O Hf O O O O O O O O O Hf Hf Hf Hf O O O O O O O Hf Hf Hf O O O O O Hf Hf O O O O Hf O Hf O O O Hf O Hf Hf O Hf O O Hf O O O O Hf Hf Hf O Hf O O O O O Hf O Hf O O O O O O Nb Nb Ca O Ca O O O", "tags": "11010011101110000100101101000010011000100000001101111100010111110011101111111111112121212122211211222122222122221212212212121221212111212111122211111111111", "positions_angstrom": [[9.02, 4.764, 14.405], [5.78, 7.556, 9.623], [6.332, 1.3, 5.276], [5.011, 4.823, 13.335], [5.314, 8.679, 8.484], [4.929, 1.329, 6.13], [3.048, 0.764, 12.321], [7.751, 4.131, 10.626], [0.518, 9.439, 11.849], [9.841, 3.925, 7.003], [6.773, 5.272, 11.291], [10.1, 3.382, 12.143], [9.217, 6.363, 14.448], [1.359, 10.039, 5.523], [8.41, 9.022, 7.47], [3.289, 8.158, 5.703], [5.456, 6.79, 6.499], [9.233, 4.384, 11.224], [3.045, 9.826, 7.716], [9.927, 9.384, 7.041], [4.467, 6.655, 10.102], [8.284, 3.799, 7.465], [2.771, 2.131, 10.043], [0.625, 0.0, 13.161], [10.483, 0.13, 6.168], [7.791, 1.5, 11.913], [7.74, 1.018, 6.05], [6.879, 6.454, 7.194], [4.402, 2.863, 6.21], [0.426, 1.409, 7.038], [1.092, 3.233, 11.598], [3.821, 6.833, 6.482], [3.861, 0.31, 5.44], [7.161, 0.977, 13.318], [10.249, 4.098, 13.571], [8.003, 7.577, 6.865], [0.567, 2.962, 7.429], [3.082, 6.84, 7.96], [1.715, 3.368, 10.121], [7.867, 2.301, 7.037], [8.279, 9.181, 9.062], [9.19, 0.723, 5.297], [6.716, 6.516, 8.813], [3.444, 5.372, 5.856], [4.472, 10.071, 8.489], [1.948, 3.514, 6.855], [7.079, 2.76, 11.2], [4.013, 10.387, 10.02], [2.856, 9.693, 6.085], [7.603, 4.475, 13.648], [9.332, 1.942, 12.18], [3.423, 5.77, 9.164], [6.68, 8.278, 10.808], [9.236, 3.59, 17.346], [8.104, 3.951, 9.057], [0.556, 2.949, 9.048], [3.469, 4.04, 6.805], [1.235, 8.119, 12.325], [7.447, 10.14, 6.832], [2.768, 4.032, 14.55], [6.468, 5.39, 12.909], [1.324, 10.297, 10.653], [3.893, 5.186, 14.482], [4.156, 7.699, 16.914], [3.98, 4.497, 8.31], [5.157, 0.792, 7.664], [2.269, 4.933, 9.988], [7.53, 0.272, 10.918], [2.738, 0.642, 10.734], [7.414, 4.981, 6.769], [8.025, 9.275, 10.625], [9.424, 9.112, 11.441], [7.622, 7.528, 15.141], [1.008, 5.215, 16.354], [7.442, 1.233, 18.416], [6.071, 8.959, 15.214], [9.107, 0.096, 18.209], [5.891, 2.652, 15.166], [6.678, 0.492, 16.604], [9.116, 8.87, 15.328], [4.511, 5.157, 16.038], [2.524, 4.991, 18.289], [2.302, 9.291, 22.526], [5.794, 7.655, 18.876], [2.299, 2.606, 21.001], [2.14, 3.581, 16.357], [5.799, 7.855, 21.006], [9.641, 8.93, 17.2], [4.05, 6.452, 20.52], [5.776, 2.509, 18.842], [9.301, 9.287, 22.531], [7.549, 8.974, 20.714], [2.299, 1.23, 22.473], [9.442, 7.53, 18.764], [0.962, 10.098, 17.511], [4.052, -0.059, 22.098], [2.423, 8.79, 16.937], [7.547, 6.453, 18.304], [2.3, 6.481, 22.476], [0.55, 8.974, 20.71], [0.553, 6.453, 20.519], [4.006, 2.791, 17.057], [0.55, 3.724, 20.708], [5.8, 2.607, 21.001], [7.551, -0.06, 22.099], [2.297, 4.039, 22.527], [7.548, 6.454, 20.52], [5.808, 5.156, 18.468], [4.049, 1.203, 20.517], [7.55, 5.19, 22.099], [0.552, 1.202, 20.515], [9.3, 2.606, 21.0], [7.668, 2.967, 17.288], [5.801, 4.035, 22.53], [5.847, -0.048, 18.834], [4.049, 5.19, 22.101], [7.551, 1.202, 20.516], [5.68, 9.11, 17.312], [0.551, 5.19, 22.098], [9.3, 6.477, 22.473], [0.406, 1.264, 18.442], [4.05, 3.725, 20.712], [2.326, 7.599, 18.782], [9.3, 7.856, 21.005], [0.242, 2.799, 17.127], [4.053, 8.977, 20.709], [9.3, 1.226, 22.469], [1.867, 1.678, 15.321], [2.301, 7.857, 21.003], [4.149, 1.314, 18.439], [0.551, -0.059, 22.097], [3.817, 10.236, 17.276], [4.084, 6.263, 18.375], [0.707, 7.645, 16.725], [5.799, 9.284, 22.535], [7.601, 8.249, 17.247], [9.301, 4.037, 22.528], [9.333, 5.033, 18.176], [5.782, 3.822, 16.908], [3.254, 6.621, 14.195], [0.74, 6.11, 18.114], [5.801, 1.225, 22.468], [7.551, 3.725, 20.711], [5.797, 6.476, 22.476], [6.521, 6.924, 13.469], [9.256, 2.5, 18.93], [2.261, 2.0, 18.851], [2.235, 0.43, 14.062], [6.035, 0.893, 14.824], [0.974, 7.018, 14.241], [4.34, 0.339, 14.397], [4.486, 8.346, 13.709], [2.355, 9.204, 14.944], [7.19, 5.925, 16.393], [9.098, 4.027, 15.785]]}, "run_times": ["melt and quench of 2 cells with the learned potential PET-MAD, 64 runs (155 atoms): 2,238 to 5,243 s each on 4 vCPUs (AMD EPYC, Intel Xeon).", "r²SCAN relaxation, 128 runs (155 atoms): 98 to 640 s each on 16 vCPUs (AMD EPYC, Intel Xeon).", "HSE06 single point, 4 runs (155 atoms): 400 to 647 s each on 16 vCPUs (AMD EPYC)."]}